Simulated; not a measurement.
{"formula": "Cu6MnTaS8", "space_group": "P-4m2", "property": "electric field gradients and quadrupole couplings", "method": {"name": "r²SCAN", "program": "dft", "known_error": "In our tests on 74 crystals, none a known magnet or with a U, 83 quadrupole couplings lay typically 10% from the measured ones, but small ones can be far off, and in four salts with nearly degenerate d orbitals Fe's Mössbauer splittings were mostly 1.6 to 3 times too large."}, "notes": ["The gradients are for atoms at rest. Vzz is the tensor's principal value of largest size. A coupling is the size of eQVzz/h, for the isotope's tabulated quadrupole moment Q (Stone, IAEA, INDC(NDS)-0833, 2021). A site's number counts its element's sites in the structure's order.", "Spin–orbit coupling is left out, which can move the gradients at and beside Ta. In our tests it moved some heavy elements' by next to nothing, and Bi's in Bi₂Se₃ by over half.", "The gradients are those of the magnetic state, whose order, uneven filling of the orbitals or slight distortion can give a site a gradient or an asymmetry that the structure's symmetry forbids. Where it makes a site's atoms differ, the largest is given. An NQR line leaves out the hyperfine field of that order, which would split it.", "The remaining notes are on the crystal's structure and ground state.", "r²SCAN can choose the wrong magnetic order, or give one to a crystal that really has none."], "caution": "Some of these results are doubtful; see the notes after them.", "values": {"sites": {"Cu1": {"Vzz_1e21_V_per_m2": -1.4, "asymmetry": 0.0, "Vzz_axis": "along c", "isotope": "63Cu", "quadrupole_coupling_size_MHz": 7.47, "highest_NQR_line_MHz": 3.73}, "Cu2": {"Vzz_1e21_V_per_m2": -0.84, "asymmetry": 0.0, "Vzz_axis": "along c", "isotope": "63Cu", "quadrupole_coupling_size_MHz": 4.47, "highest_NQR_line_MHz": 2.24}, "Cu3": {"Vzz_1e21_V_per_m2": 1.0, "asymmetry": 0.82, "Vzz_axis": "at 39° to its shortest bond (to S)", "isotope": "63Cu", "quadrupole_coupling_size_MHz": 5.34, "highest_NQR_line_MHz": 2.96}, "Mn": {"Vzz_1e21_V_per_m2": 0.37, "asymmetry": 0.0, "isotope": "55Mn", "quadrupole_coupling_size_MHz": 2.96, "highest_NQR_line_MHz": 0.887}, "Ta": {"Vzz_1e21_V_per_m2": -1.19, "asymmetry": 0.0, "isotope": "181Ta", "quadrupole_coupling_size_MHz": 91.1, "highest_NQR_line_MHz": 19.5}, "S1": {"Vzz_1e21_V_per_m2": -4.36, "asymmetry": 0.02, "isotope": "33S", "quadrupole_coupling_size_MHz": 7.32, "highest_NQR_line_MHz": 3.66}, "S2": {"Vzz_1e21_V_per_m2": 3.58, "asymmetry": 0.04, "isotope": "33S", "quadrupole_coupling_size_MHz": 6.01, "highest_NQR_line_MHz": 3.0}}}, "structure": {"cell": {"a": 7.698, "c": 5.453}, "sites": [["Cu", "1a", 0, 0, 0], ["Cu", "1b", 0.5, 0.5, 0], ["Cu", "4i", 0.253, 0.253, 0.5], ["Mn", "1c", 0.5, 0.5, 0.5], ["Ta", "1d", 0, 0, 0.5], ["S", "4j", 0.245, 0, 0.2563], ["S", "4k", 0.27, 0.5, 0.268]], "relaxed_in": "r²SCAN", "starting_structure": "a calculated one, made by putting other elements into a structure from the Materials Project or the Crystallography Open Database and relaxing it with the learned potential PET-OMat"}, "ground_state": {"method": "r²SCAN", "program": "dft", "energy_above_hull_meV_per_atom": 19, "magnetic_order": "antiferromagnetic"}, "notes_on_the_results": {"notes": ["By Löwdin's projections, Cu1's d orbitals hold 9.73 electrons, and dxy + dx²−y² − (dxz + dyz)/2 − dz² is +0.04, with z along the axis of Vzz; Cu2's d orbitals hold 9.69 electrons, and dxy + dx²−y² − (dxz + dyz)/2 − dz² is +0.04, with z along the axis of Vzz; Cu3's d orbitals hold 9.71 electrons, and dxy + dx²−y² − (dxz + dyz)/2 − dz² is +0.02, with z along the axis of Vzz. These counts move charge from anions to cations, so they compare only between sites with like neighbours, and to about 0.03 electron. A positive imbalance makes Vzz more positive, but uneven p orbitals, which aren't counted, often outweigh it.", "Where the asymmetry is near 1, Vzz's sign and axis say little.", "The remaining notes are on the crystal's structure and ground state.", "Without a U, the gap in r²SCAN of a compound with moments on an open d shell can be several times too narrow."]}, "run_times": {"this_property": ["r²SCAN single point with electric field gradients (32 atoms, 64 k-points, spin-polarised): 78 s on 16 vCPUs (AMD EPYC).", "r²SCAN single point (32 atoms, 64 k-points, spin-polarised): 72 s on 16 vCPUs (AMD EPYC).", "Together these used 40 vCPU-minutes."]}}